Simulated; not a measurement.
{"formula": "SrZr4(AsO4)6", "space_group": "R-3", "property": "point defect", "of": {"defect": "Al on Zr's site", "site": ["Zr", "6c", 0, 0, 0.1469]}, "method": {"name": "r²SCAN supercell at one k-point, searched from several starting structures in PBEsol, relaxed in VASP, given its energies by single points in our DFT code, corrected for its size, and set against HSE06's band edges", "program": "VASP 6.6.1 for the supercells' structures, with our DFT code for their energies, our DFT code for the band edges and the permittivity, and pydefect 0.10.1 for the correction", "known_error": "Twenty-four acceptors' levels were 0.26 eV from measured ones on average, and mostly too deep, and localised holes were up to 0.8 eV too deep; formation energies were 0.5 eV off for Schottky and Frenkel pairs, nearly all in halides, and a like calculation of neutral oxygen vacancies was 0.8 eV off. All those tests but the oxygen vacancies' had VASP's energies for the supercells, and not our DFT code's. The cells weren't relaxed again in our DFT code, which would usually change the energies only slightly. A capture's relaxation and emission peak are more sensitive to that."}, "notes": ["The remaining notes are on the crystal's structure and ground state.", "The gap in r²SCAN is typically 20 to 30% too narrow, by our tests."], "caution": "Some of these results are doubtful; see the notes after them.", "values": {"host_band_gap_eV": 6.4, "stable_charges": [0, -1], "further_charges_may_be_stable": true, "transition_levels": [{"charges": "0/-1", "above_valence_band_eV": 1.79, "below_conduction_band_eV": 4.61, "kind": "hole localised at the defect"}], "formation_energy_with_fermi_level_at_valence_band_top_eV": {"+1": null, "0": 2.06, "-1": 3.85}, "formation_energy_with_fermi_level_in_mid_gap_eV": 0.65, "growth_for_these_energies": {"favours_the_defect": "most", "chemical_potentials_from_elements_at_0_K_eV": {"Al": -6.62, "Zr": -9.05}, "in_equilibrium_with": ["O₂ gas at 1000 K and 1 bar", "solid SrAs₂O₆ from the Materials Project", "solid AlAsO₄ from the Materials Project"]}, "unpaired_electrons": {"0": 1, "-1": 0}, "capture_of_a_carrier": {"charge_before": 0, "captures": "electron", "zero_phonon_line_eV": 4.61, "relaxation_energy_eV": 1.66, "mean_phonon_energy_meV": 66, "huang_rhys_factor": 25.2, "classical_barrier_to_nonradiative_capture_eV": 1.3, "emission_peak_if_radiative_eV": 2.95, "emission_width_at_300_K_eV": 0.84}}, "structure": {"cell": {"a": 8.992, "c": 24.056}, "sites": [["Sr", "3a", 0, 0, 0], ["Zr", "6c", 0, 0, 0.1469], ["Zr", "6c", 0, 0, 0.3561], ["As", "18f", 0.0073, 0.287, 0.7477], ["O", "18f", 0.0131, 0.1811, 0.0862], ["O", "18f", 0.0019, 0.8111, 0.192], ["O", "18f", 0.0727, 0.2191, 0.4016], ["O", "18f", 0.0805, 0.216, 0.696]], "relaxed_in": "r²SCAN", "starting_structure": "a calculated one from the Materials Project"}, "ground_state": {"method": "r²SCAN", "program": "our DFT code", "energy_above_hull_meV_per_atom": 0, "magnetic_order": "none"}, "notes_on_the_results": {"notes": ["Charges from +1 to −1 were calculated, in a supercell of 105 atoms whose images lie 9.6 Å apart. There, at one mean-value k-point, away from Γ, VASP relaxed ten defect structures with PBEsol, and then, with r²SCAN, the best at each charge that the defect held. A relaxation stops, often at its first step in the second functional, once it is predicted to gain under 4 meV more in the first or 8 meV in the second, and that gain is counted. One that runs out of steps may have up to 50 meV left. The size correction (after Kumagai and Oba) uses a static permittivity of 9.4 to 12.5 by axis. Of two sites it is on the one that is lowest at a charge of −1, by 0.18 eV in PBEsol. Its other charges were started only there, and on another site its levels may differ.", "Aligned by the mean electrostatic potential, HSE06's valence-band top lies 0.81 eV below r²SCAN's, and its conduction-band bottom 0.44 eV above r²SCAN's, whose gap is 5.15 eV with the supercell's settings. Unless it is said below, a deep level stays put while those edges move, so its depth changes by that edge's shift.", "The formation energies and levels are from single points in our DFT code with r²SCAN, at the same k-point, on the structures that VASP relaxed: the perfect cell's and the defect's at charges of +1, 0 and −1, and also as the trapped hole distorts it. The elements' energies are our DFT code's too, as the chemical potentials are. The structures, the spins, the orbitals that decide which states count and the relaxation that follows a capture are VASP's. So are r²SCAN's own gap and band edges above, and the energy by which the perfect crystal traps a carrier, which therefore compares only roughly with the energies here.", "At the level (0/−1) the hole is localised on a single O (one with 1 Al and 1 As neighbours). Its energy is taken from the orbital that it empties, in the distorted cell with that orbital filled, since r²SCAN would spread it out, and moves with the valence-band top from r²SCAN to HSE06. It isn't known whether the defect can turn positive, since no starting structure put a second hole into the first one's distortion.", "At a charge of −1, it has 6 O at 1.88 to 2.00 Å, where Zr had 6 O at 2.02 to 2.15 Å. At a charge of 0 the defect has the localised hole. 82% of its orbital is on one O, with 6% on another O nearby. The first O's bond to As, of 1.67 Å, lengthens by 0.11 Å, and its bond to Al, of 1.88 Å, lengthens by 0.28 Å.", "At a charge of +1 it or the atoms near it can rearrange, but the best such structure that was found didn't come out stable: it has 6 O at 1.82 to 2.12 Å, where Zr had 6 O at 2.02 to 2.15 Å, and lies 0.4 Å off the site, and 2 O atoms have moved 0.7 to 0.8 Å off their sites, and two O have formed a bond of 1.53 Å.", "At a charge of 0 the defect can capture an electron from the conduction-band bottom, which frees 4.61 eV. The atoms then move, by 4.5 amu^½ Å in mass-weighted distance, and give 1.66 eV to phonons, so the emission peaks at 2.95 eV. Of that relaxation, 0.38 eV is the correction for the cell's size, mostly for the ions' polarisation beyond it. The motion and its forces are only those within the cell. By the forces that set off that motion, the phonons' mean energy is 66 meV, and so the Huang–Rhys factor is 25. That makes the band 0.78 eV wide at half its height in the cold, and 0.84 eV at 300 K. The two states' parabolas cross 1.3 eV up, which is the classical barrier to capture without light. Any error in HSE06's gap passes into these energies. Stiff modes rule the phonons' mean energy, so the Huang–Rhys factor is a lower bound. The electron is taken from its band's edge, though by this method it first traps itself in this crystal, by 1.47 eV, which would lower the zero-phonon line by as much. In our tests in GaN, this method's emission peaks were 0.15 to 0.9 eV too low.", "By this method a hole also traps itself in the perfect crystal, by 1.08 eV, so no more than the rest of its depth binds it to the defect.", "O₂ is taken as no richer than at 1000 K and 1 bar, and all else is at 0 K. With the Fermi level less than 2.55 eV below the conduction-band bottom its energy is below zero, so it would form until it had pushed the Fermi level back.", "Only the nearest neighbours are listed, so longer bonds may be left out. HSE06 often makes so wide a gap too narrow, by a few tenths of an eV or, in the widest, by over 2 eV, so levels may lie further from one edge or both than is given, and one just inside the true gap may be missed. The edges' error also passes into the formation energies of charged states, and of those with a shallow or localised carrier.", "With two or more holes, this defect may have a lower structure than the search found, since two O atoms can then bond, and not every pair was tried. So the values that this is likeliest to change aren't given, and the others are for the structures that were found."]}, "run_times": {"this_property": ["Our DFT code, r²SCAN single point (35 atoms, 16 k-points): 10 s on 4 vCPUs (AMD EPYC).", "Our DFT code, HSE06 single point with band energies (35 atoms, 16 k-points, bands at 2 k-points): 2.6 min on 16 vCPUs (AMD EPYC).", "Our DFT code, r²SCAN single point with band energies (35 atoms, 50 k-points, bands at 4 k-points): 12 s on 16 vCPUs (AMD EPYC).", "Our DFT code, r²SCAN DFPT Γ-point phonons, permittivity and Born charges with their ground state (35 atoms, 16 k-points, further k-points of its own for the field's response): 83 s on 16 vCPUs (AMD EPYC).", "pydefect, finite-size charge corrections, 18 runs: 2 to 6 s each on 4 vCPUs (AMD EPYC), summing to 65 s.", "Our DFT code, r²SCAN single point, 5 runs (105 atoms, 1 k-point): from 49 s to 1.9 min (spin-polarised) on 4 vCPUs (Intel Xeon), summing to 6.1 min.", "Our DFT code, r²SCAN single point with band energies (35 atoms, 50 k-points, bands at 13 k-points): 56 s on 4 vCPUs (Intel Xeon).", "Its runs, timed or not, include those on the perfect crystal, and any on an element, but not those behind its hull of competing phases."]}}